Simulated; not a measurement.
{"formula": "Tl4Ce3YS8", "space_group": "R-3m", "property": "refractive index and optical absorption", "method": {"name": "r²SCAN+rVV10 by independent particles, moved to HSE06's gap, without excitons, local fields, phonons or spin–orbit coupling", "program": "dft", "known_error": "We have no test on magnets, and in our tests on 54 other crystals with direct gaps over 1.2 eV, it missed the refractive index measured below the gap by 3% on average."}, "notes": ["Spin–orbit coupling, which is left out, splits a partly filled f shell, and may change the gap and this spectrum markedly.", "The onsets share the error of HSE06's gap. We have no test on such magnets, and in our tests on 44 magnetic insulators of 3d metals HSE06 missed the measured gap by 0.7 eV on average.", "Coordinates of k are in the reciprocal axes of the conventional cell.", "The remaining notes are on the crystal's structure and ground state.", "r²SCAN leaves the 4f electron of trivalent Ce at the Fermi level, which can make an insulator a metal. A partly filled 4f shell has several states in r²SCAN, and a calculation can end in one that is up to 0.1 eV per atom above the lowest.", "With spin–orbit coupling a gap in r²SCAN+rVV10 is usually too narrow, so it needn't be nearer the real one than the gap without.", "r²SCAN+rVV10 can choose the wrong magnetic order, or give one to a crystal that really has none."], "caution": "Some of these results are doubtful; see the notes after them.", "structure": {"cell": {"a": 8.291, "c": 22.204}, "sites": [["Tl", "3a", 0, 0, 0], ["Tl", "9e", 0.5, 0, 0], ["Ce", "9d", 0.5, 0, 0.5], ["Y", "3b", 0, 0, 0.5], ["S", "6c", 0, 0, 0.2359], ["S", "18h", 0.1622, 0.8378, 0.5679]], "relaxed_in": "r²SCAN+rVV10", "starting_structure": "a calculated one from the Alexandria database"}, "values": {"refractive_index_at_long_wavelengths": 2.38, "electronic_permittivity": 5.68, "refractive_index_at_589_nm": 2.5, "birefringence_at_long_wavelengths": 0.013, "birefringence_at_589_nm": 0.003, "abbe_number": null, "onset_of_direct_absorption_at_1_per_μm_eV": 2.51, "onset_above_band_gap_eV": 0.14, "onset_of_direct_absorption_at_10_per_μm_eV": 4.77, "direct_absorption_at_589_nm_per_μm": 0, "efficiency_of_an_ideal_solar_cell_0.5_μm_thick_by_direct_absorption_percent": 10.1}, "ground_state": {"method": "r²SCAN+rVV10", "program": "dft", "energy_above_hull_meV_per_atom": 4, "magnetic_order": "ferromagnetic", "kind_of_order_is_decided_in_this_method": false}, "notes_on_the_results": {"notes": ["Every transition is moved up by 1.65 eV, which makes the least direct gap 2.48 eV, as in HSE06. The band gap in HSE06 is 2.37 eV, and without phonons nothing is absorbed between the two. The calculated cell is nearly 4 copies of a smaller one, whose bands it folds together, so the least direct gap here may be an indirect gap of that smaller cell.", "The transition across r²SCAN+rVV10's least direct gap, at the zone-boundary point k = (0.5, 0, 0.5) in this cell's folded zone, is forbidden or nearly so: its Kane energy 2|p|²/m is under 0.01 eV. The first transition at that point whose mean Kane energy is 1 eV or more lies 2.56 eV higher.", "The polarisations' onsets lie close together: their spread, from where one reaches 1 per μm to where all do, is 0.04 eV.", "Up to 9 eV, the mean ε₂, smoothed by 0.1 eV, has peaks of 0.55 at 2.7 eV and 13 at 6.1 eV.", "The mean index rises by 0.1683 from 656 to 486 nm, for an Abbe number of 8.9, which doesn't count, since the crystal absorbs at or near those wavelengths.", "Sunlight (AM1.5G) offers 8.0 mA/cm² above the band gap of 2.37 eV, of which a film 500 nm thick on a mirror, with no reflection at its front, absorbs 5.3 by direct transitions. With only the radiative loss of a perfect absorber with that gap, a film's efficiency would be 10.1%. That is as uncertain as the absorption near the edge.", "The shift exceeds the gap that it corrects, so the strength of the absorption near the edge is uncertain. Where that absorption is strong, the index is uncertain too, even at long wavelengths. In a magnet one shift for all transitions is crude, and those within an ion's own shell, which colour many such crystals, are missing. With Tl, spin–orbit coupling could lower the edge by anything from almost nothing to about 1.2 eV, and no value from this spectrum is corrected for that. If p, d or f levels of Tl form a band edge, spin–orbit coupling mixes them, which can brighten a weak or forbidden transition, though not one that parity forbids. r²SCAN+rVV10 misplaces the f levels of Ce, so the transitions from or to them are unreliable.", "The remaining notes are on the crystal's structure and ground state.", "The magnetic order is undecided, since the lowest states are too close to rank with confidence.", "Beside the open 4f shell of trivalent Ce, the gap in r²SCAN+rVV10 usually opens at the 4f levels, and one of this size was typically a third of HSE06's in our tests."]}, "run_times": {"this_property": ["HSE06 single point with band energies (16 atoms, 16 k-points, bands at 2 k-points, spin-polarised): 6.0 min on 16 vCPUs (Intel Xeon).", "r²SCAN+rVV10 single point with independent-particle optics, 2 runs (16 atoms, 98 k-points, spin-polarised): 77 s (1 k-point for the optics, 66 empty bands) and 8.7 min (120 empty bands, k·p interpolation between the k-points) on 16 vCPUs (Intel Xeon).", "Together these used 4.3 vCPU-hours."]}}